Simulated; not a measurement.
{"series": "A vacancy on B's site in different crystals, at a charge of −3, as a scatterer of heat", "what_changes": "the host, in order of its own conductivity", "about": "These values are gathered from the members' own records, and the series may have further members that aren't given here. A pair of members is compared in the methods that have both. The methods disagree on it if two put it in opposite orders, each by more than any stated margin, and it's otherwise too close to tell if one is within that margin. Signs are counted likewise. A percentage is null where the mean size is within the margin. Agreement between methods doesn't show that they're right.", "quantities": [{"quantity": "the thermal resistivity that 1e20 defects per cm³ add at 300 K, in m K/kW", "methods_and_checks": ["Each value is from VASP's force constants in that method, our T-matrix for one defect, and phono3py's Boltzmann equation, with our own sum over the three lowest branches. HSE06 and PBEsol take part of their force constants from r²SCAN, so the three aren't independent. Scattering by free carriers is left out, and for dopants that give them the measured added resistivity is typically four times r²SCAN's. For other impurities r²SCAN's is typically off by a factor of 1.6, either way. Both missed our pass mark of 1.5. Defects nearly always lower the conductivity, so the tally of signs says little here."], "members": [{"member": "BP", "r²SCAN": 4.23, "HSE06": 3.87, "PBEsol": 4.39}, {"member": "cubic BN", "r²SCAN": 1.13, "HSE06": 1.02, "PBEsol": 1.09}, {"member": "BAs", "r²SCAN": 8.8, "HSE06": 8.31, "PBEsol": 8.78}], "agreement": {"all methods": {"on_each_member's_sign": {"agree": 3, "disagree": 0}, "on_each_pair's_order": {"agree": 3, "disagree": 0}}, "HSE06 against r²SCAN": {"on_each_member's_sign": {"agree": 3, "disagree": 0}, "on_each_pair's_order": {"agree": 3, "disagree": 0}, "mean_difference": -0.32, "mean_absolute_difference_as_percent_of_the_mean_size": 6.8, "mean_absolute_difference_in_changes_between_members_as_percent_of_their_mean_size": 5.0}, "PBEsol against r²SCAN": {"on_each_member's_sign": {"agree": 3, "disagree": 0}, "on_each_pair's_order": {"agree": 3, "disagree": 0}, "mean_difference": 0.0333, "mean_absolute_difference_as_percent_of_the_mean_size": 1.6, "mean_absolute_difference_in_changes_between_members_as_percent_of_their_mean_size": 2.6}}}, {"quantity": "the fall in the conductivity, as a mean over directions, at 300 K with 1e20 defects per cm³, in per cent", "methods_and_checks": ["Each value is from VASP's force constants in that method, our T-matrix for one defect, and phono3py's Boltzmann equation, with our own sum over the three lowest branches. HSE06 and PBEsol take part of their force constants from r²SCAN, so the three aren't independent. Scattering by free carriers is left out, and for dopants that give them the measured added resistivity is typically four times r²SCAN's. For other impurities r²SCAN's is typically off by a factor of 1.6, either way. Both missed our pass mark of 1.5. Defects nearly always lower the conductivity, so the tally of signs says little here."], "members": [{"member": "BP", "r²SCAN": 65.6, "HSE06": 66.5, "PBEsol": 67.6}, {"member": "cubic BN", "r²SCAN": 47.0, "HSE06": 47.3, "PBEsol": 47.8}, {"member": "BAs", "r²SCAN": 92.7, "HSE06": 93.1, "PBEsol": 91.6}], "agreement": {"margin": 1.0, "all methods": {"on_each_member's_sign": {"agree": 3, "disagree": 0}, "on_each_pair's_order": {"agree": 3, "disagree": 0}}, "HSE06 against r²SCAN": {"on_each_member's_sign": {"agree": 3, "disagree": 0}, "on_each_pair's_order": {"agree": 3, "disagree": 0}, "mean_difference": 0.533, "mean_absolute_difference_as_percent_of_the_mean_size": 0.8, "mean_absolute_difference_in_changes_between_members_as_percent_of_their_mean_size": 1.3}, "PBEsol against r²SCAN": {"on_each_member's_sign": {"agree": 3, "disagree": 0}, "on_each_pair's_order": {"agree": 3, "disagree": 0}, "mean_difference": 0.567, "mean_absolute_difference_as_percent_of_the_mean_size": 1.9, "mean_absolute_difference_in_changes_between_members_as_percent_of_their_mean_size": 6.8}}}]}